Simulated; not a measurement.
{"formula": "(NH4)2Mn3(P2O7)2·2H2O", "space_group": "P2_1/c", "property": "relaxed structure and formation energy", "method": {"name": "r²SCAN+U+rVV10 (U = 1.7 eV on Mn)", "program": "dft", "known_error": "On oxides and halides with a U in our tests, it missed measured formation enthalpies by 0.03 eV per atom and volumes by 2% on average. Its competing phases and elements may have used any of our builds. Put on one zero, their energies agreed within 0.13 meV per atom in nine of ten, but about one magnetic run in fifty ended in another state."}, "notes": ["The hull is built from a list of measured and predicted phases of these elements, in the same method. Most of those were relaxed by a learned potential and then loosely by DFT, which in a few left the potential's cell as it was.", "The energies of the metals with a U, and of O₂, F₂ and Cl₂, each have a shift that is fitted to measured formation enthalpies.", "The formation energy leaves out zero-point energy, which matters with so much hydrogen, and in our tests those of compounds rich in N–H bonds lay 0.06 to 0.19 eV per atom below their measured enthalpies.", "A label such as H1 counts that element's sites, in the structure's order.", "The formation energy is relative to N₂ molecules, H₂ molecules, Mn's fitted energy, black P (measured enthalpies usually start from red P or else from white P, which lies higher) and O₂'s fitted energy.", "Our list of phases has no other structure of this formula, so none was compared.", "In our tests on oxides of divalent Mn or Ni, the gap in r²SCAN with a U was mostly too narrow, by up to 1.8 eV.", "r²SCAN+U+rVV10 can choose the wrong magnetic order, or give one to a crystal that really has none."], "caution": "Some of these results are doubtful; see the notes after them.", "structure": {"cell": {"a": 9.343, "b": 8.236, "c": 9.431, "beta": 99.05}, "sites": [["N", "4e", 0.4306, 0.2369, 0.0225], ["H", "4e", 0.2231, 0.033, 0.7436], ["H", "4e", 0.352, 0.1917, 0.5547], ["H", "4e", 0.3805, -0.0079, 0.714], ["H", "4e", 0.4334, 0.1253, 0.0745], ["H", "4e", 0.4111, 0.2192, 0.9144], ["H", "4e", 0.4678, 0.7094, 0.9473], ["Mn", "2a", 0, 0, 0], ["Mn", "4e", 0.1379, 0.6394, 0.0023], ["P", "4e", 0.0993, 0.2001, 0.2887], ["P", "4e", 0.3016, 0.5568, 0.7331], ["O", "4e", 0.0054, 0.2048, 0.1413], ["O", "4e", 0.0432, 0.0787, 0.3886], ["O", "4e", 0.133, 0.1356, 0.8576], ["O", "4e", 0.186, 0.6243, 0.615], ["O", "4e", 0.255, 0.1311, 0.2584], ["O", "4e", 0.2785, 0.5034, 0.1679], ["O", "4e", 0.3041, 0.642, 0.8764], ["O", "4e", 0.4498, 0.5419, 0.6898]], "relaxed_in": "r²SCAN+U+rVV10 (U = 1.7 eV on Mn)", "before_relaxation": {"source": "a measured one from the Crystallography Open Database", "space_group": "P2_1/c", "cell": {"a": 9.477, "b": 8.357, "c": 9.461, "beta": 99.91}, "sites": [["N", "4e", 0.4435, 0.221, 0.0136], ["H", "4e", 0.224, 0.037, 0.744], ["H", "4e", 0.35, 0.22, 0.497], ["H", "4e", 0.377, 0.005, 0.711], ["H", "4e", 0.441, 0.135, 0.087], ["H", "4e", 0.46, 0.172, 0.921], ["H", "4e", 0.477, 0.703, 0.951], ["Mn", "2a", 0, 0, 0], ["Mn", "4e", 0.1345, 0.6399, 0.0012], ["P", "4e", 0.0977, 0.1976, 0.29], ["P", "4e", 0.2967, 0.556, 0.7372], ["O", "4e", 0.005, 0.2015, 0.1416], ["O", "4e", 0.0421, 0.0791, 0.3889], ["O", "4e", 0.1317, 0.1409, 0.859], ["O", "4e", 0.1852, 0.6213, 0.6157], ["O", "4e", 0.2506, 0.1289, 0.2627], ["O", "4e", 0.274, 0.5131, 0.1708], ["O", "4e", 0.2983, 0.6416, 0.8779], ["O", "4e", 0.4441, 0.5407, 0.6986]]}}, "values": {"formation_energy_eV_per_atom": -1.707, "energy_above_hull_meV_per_atom": 0, "band_gap_eV": 3.93, "gap_is_direct": true, "least_direct_gap_eV": 3.93, "density_g_per_cm3": 2.71, "volume_Å3_per_atom": 9.68, "magnetic_order": "ferrimagnetic", "kind_of_order_is_decided_in_this_method": false, "net_moment_μB_per_formula_unit": 5.0, "dimensions_of_bonding": 2, "is_polar": false, "nearest_neighbours_Å": {"H–O": 0.98, "N–H": 1.02, "P–O": 1.51, "Mn–O": 2.1}, "neighbours": {"N": "4 H (2 at 1.02 and 2 at 1.04 Å)", "H1 and H3": "1 O at 0.98 to 0.99 Å, facing 1 O at 1.69 to 1.75 Å (O–H···O 163 to 168°)", "H2": "1 N at 1.02 Å, facing 1 O at 2.10 Å (N–H···O 154°)", "H4 and H6": "1 N at 1.04 Å, facing 1 O at 1.67 to 1.75 Å (N–H···O 170 to 171°)", "H5": "1 N at 1.02 Å, facing 1 O at 2.27 Å (N–H···O 125°)", "Mn1 and Mn2": "6 O at 2.10 to 2.26 Å [MnO₆ octahedron, angles 76 to 99°]", "P1 and P2": "4 O at 1.51 to 1.64 Å", "O1, O2 and O4": "1 P at 1.52 to 1.53 Å and 2 Mn at 2.14 to 2.23 Å", "O3 and O7": "1 P at 1.51 to 1.52 Å and 1 Mn at 2.10 to 2.26 Å (P–O–Mn 126 to 127°)", "O5": "2 P at 1.63 and 1.64 Å (128° apart)", "O6": "2 H at 0.98 and 0.99 Å (106° apart) and 1 Mn at 2.18 Å", "O8": "1 P at 1.51 Å"}, "shortest_distances_of_other_pairs_Å": {"Mn–Mn": 3.24}, "lowest_mixture_of_other_formulas": [{"formula": "(NH4)2HPO4", "space_group": "P2_1/c", "share_of_atoms": 0.333, "formation_energy_eV_per_atom": -1.111, "structure_is_from": "the Materials Project"}, {"formula": "Mn2P2O7", "space_group": "C2/m", "share_of_atoms": 0.274, "formation_energy_eV_per_atom": -2.441}, {"formula": "Mn5(HPO4)2(PO4)2·4H2O", "space_group": "C2/c", "share_of_atoms": 0.243, "formation_energy_eV_per_atom": -1.928, "structure_is_from": "the Materials Project"}, {"formula": "NH4H2PO4", "space_group": "Fdd2", "share_of_atoms": 0.15, "formation_energy_eV_per_atom": -1.314, "structure_is_from": "the Materials Project"}], "energy_above_that_mixture_meV_per_atom": -2}, "measured": ["Measured at 293 K: a = 9.477 Å, b = 8.357 Å, c = 9.461 Å and β = 99.91° (Chippindale et al., Journal of Materials Chemistry, 2003; COD 7204658). The relaxed volume is 2.9% smaller. In the measured cell, the relaxed fractional coordinates put every atom but H within 0.21 Å of its measured place, and every H within 0.61 Å. A measured place of H is often rough, above all where it was found with X-rays, which hardly see H and put it too near the atom that it is bonded to.", "Measured: volume 9.97 Å³/atom (293 K, diffraction)."], "notes_on_the_results": {"notes": ["DFT reaches this structure both by itself and after a learned potential has taken the relaxation's first steps. No distortion of lower symmetry was looked for, except any that an order of spins or orbitals brings, so the crystal may be unstable against one.", "Through its 6 O, Mn1 shares edges with 2 Mn, and corners with 6 P. Through its 6 O, Mn2 shares edges with 2 Mn, and corners with 5 P. Through its 4 O, P1 shares corners with 5 Mn and 1 P (P–O–P 128°). Through its 4 O, P2 shares corners with 3 Mn and 1 P (P–O–P 128°). That count leaves out N.", "The strongest bonds, judged by their lengths, form layers and separate NH₄ groups, and the shortest contact between those is H–O at 1.67 Å. Between atoms other than H it is N–O at 2.70 Å.", "The magnetic order is undecided, since the lowest states are too close to rank with confidence.", "Occupations of the d shells' natural orbitals, out of 1 for each spin, with U = 1.7 eV on Mn: Mn1, majority 1.00 × 3, 0.99 × 2 and minority 0.09, 0.07, 0.02 × 3; Mn2, majority 1.00 × 3, 0.99 × 2 and minority 0.08, 0.07, 0.02 × 3.", "The band gap is direct, at Γ. Both edges of the gap belong to the majority spin."]}, "run_times": {"relaxation_and_ground_state": ["The learned potential PET-OMat, first guess at the structure, which DFT may not use (74 atoms): 18 s on 4 vCPUs (Intel Xeon).", "r²SCAN+U+rVV10 single point, 21 runs (spin-polarised): from 14 s to 29 s (both of those: 74 atoms, 18 k-points, light settings) on 16 vCPUs (AMD EPYC), summing to 7.2 min.", "r²SCAN+U+rVV10 relaxation, 6 runs (spin-polarised): from 45 s (74 atoms, 54 k-points, 2 steps) to 2.6 min (148 atoms, 30 k-points, 7 steps) on 16 vCPUs (AMD EPYC), summing to 8.4 min.", "r²SCAN+U+rVV10 single point with band energies, 2 runs (74 atoms, 60 k-points, spin-polarised): 46 s (bands at 5 k-points) and 80 s (bands at 47 k-points) on 16 vCPUs (AMD EPYC).", "Together these used 4.7 vCPU-hours."]}}